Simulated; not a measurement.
{"title": "Selective deposition: a molecule's loss from a full layer of iPrOH [isopropanol] on bare Ru(0001), by H₂O [water]", "notation": "A star marks what is bound to the surface. Where an atom or a bond is called the face's, it may be the layer's.", "scope": "Only a few sorts of loss were searched, and “the by-product” is whatever leaves the layer. The co-reactant has to react within the layer. Any that splits elsewhere on the metal and diffuses in is left out. No other isomer of what leaves was searched.", "series": [{"series": "Selective deposition: a molecule's loss from a layer of iPrOH [isopropanol] on each surface, by H₂O [water]", "what_changes": "the surface"}, {"series": "Selective deposition: a molecule's loss from a layer of each inhibitor on bare Ru(0001), by H₂O [water]", "what_changes": "the inhibitor"}, {"series": "Selective deposition: a molecule's loss from a layer of iPrOH [isopropanol] on bare Ru(0001), by each co-reactant", "what_changes": "the co-reactant"}], "method": {"slab": "The slab was cut from the bulk crystal, with 4 atomic layers. The lowest 2 are held at the bulk's places. Its pattern was then repeated in a wider cell. It carries a layer of C₃H₇O from iPrOH, held by O–Ru bonds (iPrOH → C₃H₇O* + ½ H₂), with 6 in the cell, or 3.8 per nm². Learned potentials proposed that packing, and it's full by our own criterion. For each sort of loss up to three molecules were tried, from the half that the potential finds better held (or the nearest pairs, for a disulfide), and the easiest is given. A weaker one may go sooner, and the last ones later. For this record DFT relaxed all but the 50 held atoms of the slab's 166 (Ru₁₀₀C₁₈H₄₂O₆), in a periodic cell of 13.49 by 13.49 Å at 120° (1.57 nm²) that is 27.5 Å high.", "dft": "Plane-wave PAW DFT, with a cutoff of 540 eV (around which the plane waves fade out), a 2×2 mesh of k-points shifted from Γ by 0.5 and 0.5 of a step, Gaussian smearing of 0.2 eV and a dipole correction. Each gas is one molecule in a box, at the same cutoff. Structures were converged on r²SCAN+rVV10's own forces, to 0.03 eV/Å unless a doubt says otherwise, by our optimiser, in which a learned potential only chooses the next point. Each energy is then a single point with a search for lower electronic states, magnetic ones included. The values in optB88-vdW, rev-vdW-DF2 and RPBE are such single points on r²SCAN+rVV10's structures, and not those methods' own minima or saddles. RPBE has no dispersion term, so can put a state that dispersion binds, as it does a large adsorbed molecule, far too high.", "search_for_poses": "The bound state is the lowest unreacted one that the searches for reactions met, so only places near the reacting sites were tried.", "search_for_reactions": "The sorts of reaction were chosen by rule, from the molecule's groups and the face's sites. Each was searched with the potential PET-MAD (PET-MAD-S 1.6, learned from r²SCAN without spin), with D3(BJ) added, from many docked starts at a few sites of each kind, by climbing from half-made bonds and by driving them. DFT followed the likeliest paths of the likeliest sorts, going by their tops and by how firmly their products are held. A product is its own path's, and a lower one may lie at another site. A saddle has a negative curvature in DFT, and was followed down on both sides. No barrier was searched for between the gas, the bound state and a path's own start. A lower path, or another reaction altogether, may exist.", "warnings": "The optimiser's points go through the program's interface for dynamics, which can warn of a trajectory's energy whenever the search jumps to an unrelated structure. A real change of electronic state at a given structure shows against its single point, and is then listed as a doubt.", "states": "All of these are r²SCAN+rVV10's, unless a key names another method. An atom's number is its place in the cell, and a bonded neighbour is any atom within about 1.3 times the sum of the covalent radii, which at a saddle can be a mere contact. Energies count from the surface before the step, with any arriving gas far away. An imaginary wavenumber is from DFT's curvature along a direction that the optimiser's model gave, so its size is a lower limit. Where a molecule has no bound empty level, its LUMO is a state of its box. A d band's centre is taken from 10 eV below the Fermi level to 5 eV above. The dipole is the whole cell's, and is positive where its positive end is on top. Lists of vibrations hold the other atoms still, and so can give a smaller imaginary one. Positions are those of the molecule and the atoms that hold it, with the vacuum along +z."}, "known_errors": ["This method's transition states missed our check against measurements: r²SCAN+rVV10 put 18 of 19, mostly of small molecules on silicon and metals, lower against the gas than experiments do, and was off by 0.38 eV on average (76% of their mean size, or 3.7 decades in a rate at 250 °C), and rev-vdW-DF2 by 0.30 eV (59%). A second check judged r²SCAN+rVV10's mean errors by pass marks that we fixed beforehand. Its measurements are mostly of small molecules, and its desorptions mostly of weakly bound ones, near 200 K. The 55 free-energy barriers to desorption from metals were 22% off, mostly too high, which passes, but is no better than guessing one value for all (rev-vdW-DF2 was 30% off, mostly too low, and misses). Without Au and Ag r²SCAN+rVV10's error is 32%, which would miss. The 31 on bare oxides and graphite were 18% off, which passes (rev-vdW-DF2 was 29% off, and misses). The 20 prefactors of desorption were 1.5 decades off, mostly too high, which only just passes, but is no better than guessing one value for all. The 16 free-energy barriers to a first reaction on metals were 26% off, mostly too low, which misses (rev-vdW-DF2 was 26% off, mostly too low, and misses). The 14 free-energy barriers to a layer's decomposition on metals were 51% off, mostly too high, which misses, and is no better than guessing one value for all (rev-vdW-DF2 was 50% off, and misses). The worst was four times too high, in a perfect layer that left its fragments no free site, and 3 more layers gave no value. The 10 chances that a precursor reacts at a collision were 4.2 decades off, too high in 8, which misses, and is no better than guessing one value for all (rev-vdW-DF2 was 4.0 decades off, too high in 8, and misses). About half of those references are our estimates from the dose that saturates a face, whereas the calculation is for its best site. The 12 chances that H₂ or CH₄ reacts at a collision with a metal were 1.6 decades off, too high in 12, which passes (rev-vdW-DF2 was 1.0 decades off, too high in 10, and passes). The 43 full layers' densities were 27% off, which misses. On metals the outcome was right for 42 of 43 molecules that react on heating, and 18 of 27 that leave whole, which misses. Another 5 of its slowest cases hadn't ended. No rate was checked for a precursor of Mo, Ru or Hf, on a native oxide, or for any precursor on a layer.", "Outside the rates, energies are electronic ones, extrapolated to no smearing, with no zero-point, thermal or entropy terms and no spin–orbit coupling. They hold for this slab and coverage, and the slab's size wasn't varied for this case.", "The layer is one small, perfect patch, and its neighbours' rearranging adds noise to every energy. A molecule beside a gap, a step or an earlier loss may go much sooner. One that has made further bonds to the face or to its neighbours, which this layer leaves out, may go much later.", "These are calculated steps on ideal slabs, and no forecast of whether or where a film grows, even where the methods agree. A rule that we built on such steps called 22 of 50 published cases of selective deposition rightly (44%), where always saying “no selectivity” gets 25."], "doubts": ["Some of these results are doubtful; see the notes after them."], "reactions": [{"sort": "the group's replacement by the co-reactant", "equation": "C₃H₇O* + H₂O → iPrOH + OH*", "reacting_bonds": {"where_the_path's_search_began": "at a Ru atom bonded to nine Ru, for the first molecule that was tried", "bonds_to_form": ["H168–O115"], "bonds_to_break": ["O167–H168"], "pairs_that_the_search_drew_together": ["O167–Ru88"], "bonds_free_to_break_or_stay": ["O115–Ru92", "O115–Ru93", "O115–Ru97"]}, "outcome": "One saddle was found on the path. Another proposed path has a saddle 0.15 eV lower in r²SCAN+rVV10, but was passed over, as its product was poorer or its other stages higher or not found. The product has a lower form, which a learned potential found and DFT relaxed, and the way to it wasn't calculated.", "values": [{"quantity": "barrier, from the bound molecule to the highest saddle"}, {"quantity": "energy of the highest saddle, from the reactants apart", "eV": {"r²SCAN+rVV10": -0.12, "optB88-vdW": -0.03, "rev-vdW-DF2": 0.01, "RPBE": 0.54}, "agreement": "The slab's 3 methods with dispersion lie on both sides of zero, and span 0.13 eV, or 108% of r²SCAN+rVV10's value. RPBE, without dispersion, has the opposite sign to r²SCAN+rVV10."}, {"quantity": "reaction energy with all the products on the surface, from the reactants apart", "eV": {"r²SCAN+rVV10": -0.57, "optB88-vdW": -0.45, "rev-vdW-DF2": -0.41, "RPBE": 0.19}, "agreement": "The slab's 3 methods with dispersion agree on the sign, and span 0.16 eV, or 28% of r²SCAN+rVV10's value. RPBE, without dispersion, has the opposite sign to r²SCAN+rVV10."}, {"quantity": "reaction energy with the by-product in the gas, from the reactants apart", "eV": {"r²SCAN+rVV10": 0.61, "optB88-vdW": 0.63, "rev-vdW-DF2": 0.53, "RPBE": -0.32}, "agreement": "The slab's 3 methods with dispersion agree on the sign, and span 0.10 eV, or 16% of r²SCAN+rVV10's value. RPBE, without dispersion, has the opposite sign to r²SCAN+rVV10."}, {"quantity": "the same, with the product in its settled form", "eV": {"r²SCAN+rVV10": 0.5, "optB88-vdW": 0.54, "rev-vdW-DF2": 0.42, "RPBE": -0.48}, "agreement": "The slab's 3 methods with dispersion agree on the sign, and span 0.12 eV, or 24% of r²SCAN+rVV10's value. RPBE, without dispersion, has the opposite sign to r²SCAN+rVV10."}, {"quantity": "desorption energy of the by-product, which includes the surface's relaxation afterwards, with no barrier searched for"}], "states": [{"state": "the path's start", "is": "a minimum", "energy_eV": -0.28, "lengths_Å": {"H168–O115": 1.49, "O167–H168": 1.02, "O167–Ru88": 2.18, "O115–Ru92": 2.26, "O115–Ru93": 2.19, "O115–Ru97": 2.96}}, {"state": "the saddle", "is": "a saddle", "energy_eV": -0.12, "lengths_Å": {"H168–O115": 1.13, "O167–H168": 1.27, "O167–Ru88": 2.12, "O115–Ru92": 2.35, "O115–Ru93": 2.32, "O115–Ru97": 3.12}, "angles_deg": {"O167–H168–O115": 158, "Ru92–O115–H168": 94, "Ru93–O115–H168": 110, "Ru97–O115–H168": 149}, "imaginary_wavenumber_per_cm": 278, "bonded_neighbours_Å": {"Ru88": "O167 2.12, 9 Ru at 2.53 to 2.77", "Ru92": "O115 2.35, 9 Ru at 2.55 to 2.76", "Ru93": "O115 2.32, 9 Ru at 2.59 to 2.76", "Ru97": "9 Ru at 2.54 to 2.71", "O115": "H168 1.13, C113 1.44, Ru93 2.32, Ru92 2.35", "O167": "H169 0.96, Ru88 2.12", "H168": "O115 1.13"}, "bader_charges_e": {"Ru88": 0.19, "Ru92": 0.1, "Ru93": 0.11, "Ru97": -0.02, "O115": -1.16, "O167": -1.19, "H168": 0.64}, "work_function_eV": 3.03, "dipole_e_Å": 1.83}, {"state": "the path's end", "is": "a minimum", "energy_eV": -0.57, "lengths_Å": {"O167–H168": 1.61, "O167–Ru88": 2.21, "O115–Ru92": 2.23, "O115–Ru93": 3.61, "O115–Ru97": 3.51}, "bonded_neighbours_Å": {"Ru88": "O167 2.21, 9 Ru at 2.55 to 2.76", "Ru92": "O115 2.23, 9 Ru at 2.56 to 2.75", "Ru93": "9 Ru at 2.54 to 2.76", "Ru97": "9 Ru at 2.55 to 2.73", "O115": "H168 1.00, C113 1.44, Ru92 2.23", "O167": "H169 0.97, Ru87 2.18, Ru88 2.21", "H168": "O115 1.00"}, "bader_charges_e": {"Ru88": 0.14, "Ru92": 0.16, "Ru93": -0.04, "Ru97": -0.04, "O115": -1.17, "O167": -1.15, "H168": 0.64}, "work_function_eV": 3.04, "dipole_e_Å": 1.83, "other_bonds_since_the_reactants": "Ru87–O167 formed"}, {"state": "the surface after the step", "is": "a minimum", "lengths_Å": {"O167–Ru88": 2.16}, "bonded_neighbours_Å": {"Ru88": "O167 2.16, 9 Ru at 2.56 to 2.76", "Ru92": "9 Ru at 2.54 to 2.73", "Ru93": "9 Ru at 2.56 to 2.74", "Ru97": "9 Ru at 2.54 to 2.75", "O167": "H169 0.97, Ru87 2.12, Ru88 2.16"}, "bader_charges_e": {"Ru88": 0.16, "Ru92": 0.0, "Ru93": -0.06, "Ru97": -0.06, "O167": -1.1}, "work_function_eV": 3.29, "dipole_e_Å": 1.62, "other_bonds_since_the_reactants": "Ru87–O167 formed"}, {"state": "the leaving gas", "is": "a molecule of C₃H₈O", "lengths_Å": {"H168–O115": 0.96}, "bonded_neighbours_Å": {"O115": "H168 0.96, C113 1.43", "H168": "O115 0.96"}, "bader_charges_e": {"O115": -1.11, "H168": 0.55}, "homo_lumo_gap_eV": {"r²SCAN+rVV10": 6.3}}, {"state": "the settled product", "bonded_neighbours_Å": {"Ru88": "O167 2.17, 9 Ru at 2.56 to 2.75", "Ru92": "O167 2.18, 9 Ru at 2.57 to 2.76", "Ru93": "9 Ru at 2.54 to 2.74", "Ru97": "9 Ru at 2.53 to 2.75", "O167": "H169 0.96, Ru87 2.17, Ru88 2.17, Ru92 2.18"}, "bader_charges_e": {"Ru88": 0.14, "Ru92": 0.13, "Ru93": -0.06, "Ru97": -0.05, "O167": -1.16}, "work_function_eV": 3.17, "dipole_e_Å": 1.72}], "vibrations_at_its_top": {"method": "r²SCAN+rVV10, harmonic, with imaginary wavenumbers written as negative", "moving_atoms": "C3H9O2", "zero_point_energy_less_the_reactants_eV": -0.01, "wavenumbers_per_cm": [3787, 3125, 3088, 3082, 3065, 3014, 2985, 2915, 1647, 1488, 1476, 1464, 1458, 1393, 1376, 1365, 1350, 1258, 1180, 1150, 1126, 984, 939, 934, 915, 813, 669, 527, 514, 452, 408, 387, 290, 245, 216, 164, 136, 110, 91, 84, 59, -286]}, "positions_Å": {"the saddle": "Ru88 4.11 5.43 12.26; Ru92 5.36 7.83 12.32; Ru93 2.73 7.81 12.35; Ru97 4.05 10.13 12.27; C112 4.96 7.99 16.47; C113 4.17 8.65 15.36; C114 2.80 9.09 15.81; O115 4.04 7.72 14.26; H116 4.41 7.14 16.88; H117 5.93 7.63 16.11; H118 5.14 8.70 17.28; H119 4.73 9.51 14.97; H120 2.24 8.25 16.22; H121 2.89 9.86 16.58; H122 2.26 9.51 14.96; O167 4.76 5.47 14.28; H168 4.32 6.65 14.48; H169 4.36 4.73 14.75", "the surface after the step": "Ru87 6.70 5.43 12.33; Ru88 4.12 5.47 12.31; Ru92 5.38 7.83 12.30; Ru93 2.69 7.81 12.31; Ru97 4.05 10.07 12.29; O167 5.42 5.46 14.03; H169 5.44 4.61 14.49"}}], "notes_on_the_results": {"doubts": ["The layer is crowded, in that its weakest molecule gains 0.4 eV less than a lone one in r²SCAN+rVV10. Any one molecule's loss can relieve that, so a fast loss may only thin the layer.", "The face has rearranged under the bound molecule, in that 2 of its Ru–O bonds parted. The binding includes that, and no barrier to it was searched for."]}, "run_times": ["r²SCAN+rVV10 relaxation, with the learned potential PET-MAD choosing the steps, 6 runs (157 to 169 atoms): 273 to 944 s each on 16 vCPUs (AMD EPYC, Intel Xeon).", "r²SCAN+rVV10 single point, with a search for lower electronic states, 9 runs (157 to 169 atoms): 1,581 to 2,403 s each on 16 vCPUs (AMD EPYC, Intel Xeon).", "r²SCAN+rVV10 relaxation of a molecule in the DFT code, with the learned potential PET-MAD choosing the steps, 2 runs (3 to 12 atoms): 14 to 48 s each on 8 vCPUs (AMD EPYC).", "r²SCAN+rVV10 single point of a molecule in the DFT code, with a search for lower electronic states, 2 runs (3 to 12 atoms): 15 to 24 s each on 8 vCPUs (AMD EPYC).", "search for the step's paths with the learned potential PET-MAD and D3(BJ) (169 atoms): 9,806 s on 32 vCPUs (AMD EPYC).", "r²SCAN+rVV10 search for saddles and their ends in the DFT code, with the learned potential PET-MAD choosing the steps (169 atoms): 24,755 s on 16 vCPUs (AMD EPYC).", "anneals by molecular dynamics, and relaxations with a learned potential, and not DFT (157 atoms): 19 s on one shared H100.", "rev-vdW-DF2 single point, with a search for lower electronic states, 2 runs (157 to 166 atoms): 884 to 2,761 s each on 16 vCPUs (AMD EPYC, Intel Xeon).", "optB88-vdW single point, with a search for lower electronic states, 2 runs (157 to 166 atoms): 865 to 2,160 s each on 16 vCPUs (AMD EPYC, Intel Xeon).", "RPBE single point, with a search for lower electronic states, 2 runs (157 to 166 atoms): 740 to 3,778 s each on 16 vCPUs (AMD EPYC, Intel Xeon).", "rev-vdW-DF2 single point of a molecule in the DFT code, with a search for lower electronic states, 2 runs (3 to 12 atoms): 9 to 14 s each on 8 vCPUs (AMD EPYC).", "optB88-vdW single point of a molecule in the DFT code, with a search for lower electronic states, 2 runs (3 to 12 atoms): 16 to 45 s each on 8 vCPUs (AMD EPYC).", "RPBE single point of a molecule in the DFT code, with a search for lower electronic states, 2 runs (3 to 12 atoms): 6 to 26 s each on 8 vCPUs (AMD EPYC).", "rev-vdW-DF2 single points on 4 structures in the DFT code, with a search for lower electronic states (169 atoms): 3,432 s on 16 vCPUs (AMD EPYC).", "optB88-vdW single points on 4 structures in the DFT code, with a search for lower electronic states (169 atoms): 3,424 s on 16 vCPUs (AMD EPYC).", "RPBE single points on 4 structures in the DFT code, with a search for lower electronic states (169 atoms): 4,420 s on 16 vCPUs (Intel Xeon).", "r²SCAN+rVV10 force constants by finite differences in the DFT code, 6 runs (157 to 169 atoms): 627 to 6,076 s each on 16 vCPUs (AMD EPYC).", "r²SCAN+rVV10 force constants by finite differences in the DFT code, 2 runs (3 to 12 atoms): 57 to 420 s each on 8 vCPUs (AMD EPYC, Intel Xeon)."]}